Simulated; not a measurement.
{"formula": "Li2Pd(OH)6·2H2O", "space_group": "P2_1/c", "property": "refractive index and optical absorption", "method": {"name": "r²SCAN+rVV10 by independent particles, moved to HSE06's gap, without excitons, local fields, phonons or spin–orbit coupling", "program": "dft", "known_error": "In our tests on 54 crystals with direct gaps over 1.2 eV, it missed the refractive index measured below the gap by 3% on average, while Abbe numbers were about a quarter too high, and absorption near the edge was often only half the measured."}, "notes": ["Local fields would lower the index and the absorption most for light polarised perpendicular to its layers. In our tests on four layered semiconductors, that index less the one within the layers was 0.2 to 0.6 too high, so a large birefringence may be half the real one, and a small one many times too small or of the wrong sign.", "If this gap lies between the filled and the empty d levels of Pd, excitations within that shell can absorb light far below it.", "The onsets share the error of HSE06's gap. We have no test on such crystals, and in our tests on nine compounds of Pd, Pt or Ir without moments, none an oxide, fluoride or chloride, HSE06 missed the measured gap by 0.3 eV on average, either way.", "Coordinates of k are in the reciprocal axes of the conventional cell.", "The remaining notes are on the crystal's structure and ground state.", "In our tests on compounds of Rh, Ir, Pd, Pt or Au with oxygen or a halogen, the gap in r²SCAN+rVV10 was typically 30 to 50% narrower than HSE06's, which may itself be too wide."], "structure": {"cell": {"a": 5.887, "b": 10.23, "c": 5.875, "beta": 117.98}, "sites": [["Li", "4e", 0.3233, 0.061, 0.6549], ["Pd", "2a", 0, 0, 0], ["O", "4e", 0.0881, 0.1176, 0.7804], ["O", "4e", 0.2004, 0.1159, 0.3033], ["O", "4e", 0.3219, 0.6029, 0.6063], ["O", "4e", 0.3505, 0.6324, 0.1828], ["H", "4e", 0.0732, 0.6207, 0.8815], ["H", "4e", 0.1268, 0.2043, 0.2752], ["H", "4e", 0.288, 0.6934, 0.6361], ["H", "4e", 0.3542, 0.6253, 0.3552], ["H", "4e", 0.4694, 0.1333, 0.2938]], "relaxed_in": "r²SCAN+rVV10", "starting_structure": "a guess, made by putting other elements into another crystal's structure, and relaxing or resizing it with learned potentials"}, "values": {"refractive_index_at_long_wavelengths": 1.78, "electronic_permittivity": 3.18, "refractive_index_at_589_nm": 1.83, "refractive_index_at_589_nm_by_polarisation": {"perpendicular to the bc plane": 1.79, "along c": 1.83, "along b": 1.86}, "birefringence_at_long_wavelengths": 0.061, "birefringence_at_589_nm": 0.073, "abbe_number": 25, "onset_of_direct_absorption_at_1_per_μm_eV": 4.24, "onset_above_band_gap_eV": 0.13, "onset_of_direct_absorption_at_10_per_μm_eV": 4.76, "direct_absorption_at_589_nm_per_μm": 0, "efficiency_of_an_ideal_solar_cell_0.5_μm_thick_by_direct_absorption_percent": 0.0}, "ground_state": {"method": "r²SCAN+rVV10", "program": "dft", "energy_above_hull_meV_per_atom": 0, "magnetic_order": "none"}, "notes_on_the_results": {"notes": ["Every transition is moved up by 1.54 eV, which makes the least direct gap 4.20 eV, as in HSE06. The band gap in HSE06 is 4.11 eV, and without phonons nothing is absorbed between the two.", "The transition across r²SCAN+rVV10's least direct gap, at the zone-boundary point k = (0, 0.5, 0.5), is forbidden or nearly so: its Kane energy 2|p|²/m is under 0.01 eV. The first transition at that point whose mean Kane energy is 1 eV or more lies 1.54 eV higher.", "Some polarisation reaches 1 per μm at 4.21 eV, and at 4.52 eV all of them do, a spread of 0.31 eV. The first polarisation lies along b and the last nearly perpendicular to the bc plane, 90° apart.", "Up to 11 eV, the mean ε₂, smoothed by 0.1 eV, has peaks of 4.0 at 5.5 eV, 6.2 at 6.3 eV and 1.4 at 9.8 eV."]}, "run_times": {"this_property": ["HSE06 single point with band energies (42 atoms, 32 k-points, bands at 1 k-point): 42 s on 16 vCPUs (Intel Xeon).", "r²SCAN+rVV10 single point with independent-particle optics (42 atoms, 48 k-points, 24-point k-mesh for the optics, 179 bands, k·p interpolation between the k-points): 47 s on 16 vCPUs (Intel Xeon).", "r²SCAN+rVV10 single point with independent-particle optics (42 atoms, 48 k-points, 1 k-point for the optics, 65 empty bands): 18 s on 16 vCPUs (Intel Xeon).", "Together these used 29 vCPU-minutes."]}}